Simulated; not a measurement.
{"formula": "Mn2VSbO6", "space_group": "P2_1/c", "property": "surface energy and band edges", "of": {"face": "(0 1 1)", "termination": "half a plane of Sb, with O at 0.58 Å beneath it as cut"}, "method": {"name": "r²SCAN+U (U = 1.7 eV on Mn and 1 eV on V) on a slab", "program": "dft"}, "notes": ["The cut leaves half of one plane on each side, and a face that ends in a whole plane can have very different values.", "In the slab, the orbitals that have a U started from the crystal's own filling. The free atoms were slightly shaken. The outer ions' other fillings weren't searched, and one may lie lower.", "The slab is bare and stoichiometric. A learned potential (PET-OMat) chose its cut and starting positions, from which r²SCAN+U relaxed it.", "The values leave out spin–orbit coupling.", "The remaining notes are on the crystal's structure and ground state.", "In our tests on oxides, the gap in r²SCAN with a U missed measured ones by 0.5 eV on average, and was about as often too wide as too narrow.", "r²SCAN+U can choose the wrong magnetic order, or give one to a crystal that really has none."], "caution": "Some of these results are doubtful; see the notes after them.", "values": {"surface_energy_J_per_m2": null, "ionisation_energy_eV": null, "electron_affinity_eV": null}, "structure": {"cell": {"a": 5.228, "b": 5.379, "c": 9.242, "beta": 123.56}, "sites": [["Mn", "4e", 0.2328, 0.0488, 0.7454], ["V", "2a", 0, 0, 0], ["Sb", "2d", 0.5, 0, 0.5], ["O", "4e", 0.1294, 0.1905, 0.4413], ["O", "4e", 0.2426, 0.6954, 0.4304], ["O", "4e", 0.3784, 0.06, 0.2567]], "relaxed_in": "r²SCAN+U (U = 1.7 eV on Mn and 1 eV on V)", "starting_structure": "a calculated one from the Open Quantum Materials Database", "slab": {"atoms": 120, "thickness_A": 13.2, "surface_cell": {"a": 10.46, "b": 10.69, "gamma": 61.5}}}, "ground_state": {"method": "r²SCAN+U", "program": "dft", "energy_above_hull_meV_per_atom": 35, "magnetic_order": "antiferromagnetic"}, "notes_on_the_results": {"notes": ["The slab, or the cell that it's set against, may not have kept the crystal's state of spins and orbitals. So its figures are unreliable, and none is given as a value.", "The cut breaks 12.2 Mn–O (2.15 to 2.50 Å) and 12.2 Sb–O (1.98 to 2.00 Å) bonds per nm², besides 4.1 Mn–O (2.66 Å) contacts, for the two new faces together."], "on_the_method": {"known_error": "None applies, since it gives no value."}}, "run_times": {"this_property": ["The learned potential PET-OMat, first guess at the structure, which DFT may not use (40 atoms): 11 s on 4 vCPUs (AMD EPYC).", "The learned potential PET-OMat, screening and relaxations of candidate slabs, 4 runs: from 3.0 min (at most 96 atoms, 1 face) to 14 min (at most 200 atoms, 10 faces) on 16 vCPUs (AMD EPYC), summing to 25 min.", "r²SCAN+U relaxation in a fixed cell, 8 runs (spin-polarised): from 67 s (40 atoms, 24 k-points, 5 steps) to 8.7 min (120 atoms, 4 k-points, cell with vacuum, 11 steps) on 16 vCPUs (AMD EPYC), summing to 34 min.", "r²SCAN+U single point, 9 runs (spin-polarised): from 20 s (40 atoms, 24 k-points) to 3.6 min (120 atoms, 8 k-points, cell with vacuum) on 16 vCPUs (AMD EPYC), summing to 15 min.", "r²SCAN+U single point with band energies, 3 runs (spin-polarised): from 16 s (40 atoms, 16 k-points, bands at 1 k-point) to 9.3 min (120 atoms, 8 k-points, bands at 22 k-points, cell with vacuum) on 16 vCPUs (AMD EPYC), summing to 16 min.", "HSE06 single point with band energies (40 atoms, 16 k-points, bands at 1 k-point, spin-polarised): 76 s on 32 vCPUs (AMD EPYC).", "HSE06 single point (80 atoms, 3 k-points, spin-polarised, cell with vacuum): 2.3 h on 32 vCPUs (AMD EPYC).", "Together these used 99 vCPU-hours.", "These runs were for 3 cuts of its faces together."]}}